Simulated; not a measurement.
{"formula": "SrMn2P2", "space_group": "I4/mmm", "property": "electronic permittivity and Born charges", "method": {"name": "HSE06 perturbation theory, with the ions held, on the structure from r²SCAN, in its magnetic order", "program": "dft", "known_error": "In our tests of HSE06 on 15 magnetic insulators, beside four in which it gave no value or didn't finish, the electronic permittivity was typically 6% from the measured one, and no crystal's mean error was much over 10%, except in two compounds of Eu, whose values were 20 and 51% too high."}, "notes": ["The indices and the reflectance, at normal incidence, hold well below the gap and above the vibrations, and the polarisability is by Clausius and Mossotti's relation. A single permittivity is a mean over directions, and the single index and the reflectance follow from the mean electronic permittivity. The principal indices are listed lowest first, and the birefringence is their spread.", "Tensors have x along a and y in the plane of a and b, and a Born tensor is that of the atom at its site's listed position, with a row for each direction of the field.", "The structure's stability wasn't tested in HSE06.", "The remaining notes are on the crystal's structure and ground state.", "r²SCAN can choose the wrong magnetic order, or give one to a crystal that really has none."], "caution": "Some of these results are doubtful; see the notes after them.", "values": {"electronic_permittivity": 10.0, "refractive_index": 3.16, "principal_refractive_indices": [3.082, 3.204, 3.204], "birefringence": 0.122, "reflectance_below_the_gap": 0.27, "electronic_polarisability_Å3_per_formula_unit": 17.7, "electronic_permittivity_tensor": [[10.3, 0, 0], [0, 10.3, 0], [0, 0, 9.5]], "born_charges_e": [{"site": "Sr", "mean": 3.08, "tensor": [[2.82, 0, 0], [0, 2.82, 0], [0, 0, 3.59]]}, {"site": "Mn", "mean": 1.03, "tensor": [[1.41, 0, 0], [0, 1.41, 0], [0, 0, 0.27]]}, {"site": "P", "mean": -2.57, "tensor": [[-2.82, 0, 0], [0, -2.82, 0], [0, 0, -2.06]]}]}, "structure": {"cell": {"a": 3.967, "c": 12.556}, "sites": [["Sr", "2a", 0, 0, 0], ["Mn", "4d", 0, 0.5, 0.25], ["P", "4e", 0, 0, 0.3605]], "relaxed_in": "r²SCAN", "starting_structure": "a calculated one from the Open Quantum Materials Database"}, "ground_state": {"method": "r²SCAN", "program": "dft", "energy_above_hull_meV_per_atom": 0, "magnetic_order": "antiferromagnetic"}, "notes_on_the_results": {"notes": ["Those differ slightly, which adds to the error of any difference between the runs, and can by itself fail a check.", "The field's first k-mesh was too coarse, so HSE06's response is from a finer one.", "Where the gap without exact exchange is narrow or closed, as it is here, HSE06's electronic permittivity can be far off.", "The remaining notes are on the crystal's structure and ground state.", "Without a U, the gap in r²SCAN of a compound with moments on an open d shell can be several times too narrow."]}, "run_times": {"this_property": ["HSE06 single point (5 atoms, 100 k-points, spin-polarised): 21 s on 16 vCPUs (AMD EPYC).", "HSE06 DFPT permittivity and Born charges with their ground state (5 atoms, 100 k-points, spin-polarised): 8.8 min on 16 vCPUs (Intel Xeon).", "PBEsol+U single point (5 atoms, 100 k-points, spin-polarised): 10 s on 4 vCPUs (AMD EPYC).", "PBEsol+U single point (5 atoms, 400 k-points, spin-polarised): 8 s on 4 vCPUs (AMD EPYC).", "PBEsol+U single point with band energies, 3 runs (5 atoms, 400 k-points, spin-polarised): from 9 s (bands at 6 k-points) to 15 s (bands at 128 k-points) on 4 vCPUs (AMD EPYC), summing to 34 s.", "HSE06 DFPT permittivity and Born charges with their ground state (5 atoms, 432 k-points, further k-points of its own for the field's response, spin-polarised): 4.3 min on 32 vCPUs (AMD EPYC).", "Together these used 4.8 vCPU-hours."]}}